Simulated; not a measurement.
{"reaction": "[WO₂(OH)₂(H₂O)₂] + H₂O₂ ⇌ [WO(O₂)(OH)₂(H₂O)₂] + H₂O", "what": "Exchange of hydroxide, oxide or water for H₂O₂, to give W(VI) with 1 × peroxide, at a net charge of 0", "ligand": {"name": "peroxide", "as_a_neutral_molecule": "H₂O₂", "SMILES_without_its_movable_protons,_and_with_its_donors_numbered": "[O-:1][O-:2]"}, "about": "An equilibrium in water at 25 °C and infinite dilution, of the sort that decides what wet etches, cleans and polishes dissolve and keep in solution. A complex here has one central atom, and is given in its lowest form found, with whatever number of bound waters that has. Ions and ligands are crossed to fill series, so many of these species would really precipitate, polymerise or react further, or form too slowly to be seen, and none of that is considered.", "series": ["Exchange of hydroxide, oxide or water for H₂O₂, to give M(VI) with 1 × peroxide, at a net charge of 0", "Exchange of hydroxide, oxide or water for L, with a charge of 0, to give W(VI) with 1 × L, at a net charge of 0", "Exchange of hydroxide, oxide or water for H₂O₂, to give W(VI) with n × peroxide, at a net charge of 0", "Exchange of hydroxide, oxide or water for H₂O₂, to give W(VI) with 1 × peroxide, at a net charge of q"], "method": {"solvent": "There are two models of the water, both inside a continuum. The fuller one gives each solute 12 explicit outer waters, beyond any that are bound to its centre. The other has no outer waters. The continuum has no hydrogen bonds, and hydrates small or highly charged ions too weakly, so without outer waters a reaction that neutralises charge is often too favourable by many powers of ten.", "structures": "The learned potential OrbMol-v2, with a cheap continuum and corrections from DFT, searched the number of bound waters, the donors, the protons' places, the shape and the conformation. The lowest forms were then relaxed in B3LYP-D4 by PySCF, in C-PCM water with SMD's radii, with def2-SVP on H to F, def2-TZVP on heavier atoms (less the main groups' f functions), and diffuse functions on N, chalcogens and halogens. They were ranked by their free energy in ωB97M-V, the main method, less 8 kJ/mol for each bound water, which is our estimate of its gain from outer waters. The lowest was given outer waters, as were any close second and any likely form with one or two more bound waters, which may last only among outer ones. The lowest of those was then taken, by that method and the potential's vibrations, or by DFT's own where those were in doubt. It's used in every method. The model with no outer waters uses the form from which that cluster was begun, which needn't be its own lowest. Except under its clusters, a species is described below as it is with no outer waters.", "outer_waters": "The learned potential searched about 250 arrangements of the outer waters on that form, and B3LYP-D4 relaxed the whole of the likeliest cluster in which the solute keeps its protons and ligands. Its vibrations are from one-sided differences of DFT's forces, less the potential's estimate of their anharmonic error. A solute X has the chemical potential of X(H₂O)₁₂, less that of (H₂O)₁₂ at a twelfth of the liquid's concentration. One minimum so stands for the liquid's many arrangements. Bound waters may come off as it relaxes, which leaves more than 12 outer ones, and those further ones are subtracted at water's own chemical potential. The solute's conformation isn't searched again among the waters, so it may keep an inner hydrogen bond that they would really open. A free ligand, or an ion with only water's ligands, usually has the mean of two or three independent searches. Any CCSD(T) value with outer waters is ωB97M-V's, plus what CCSD(T) changes in the reaction without them, in which each proton is for this counted as H₃O⁺ less H₂O. There is none if a species has another form among the waters.", "free_energies": "All methods share the terms for nuclear motion: a rigid rotor with B3LYP-D4's unscaled harmonic vibrations, from differences of its forces, with Grimme's free-rotor entropy for modes under about 100 cm⁻¹. Small imaginary wavenumbers, which waters' nearly free turns often give, count as real. The terms include the spin's multiplicity and the symmetry number, which for a complex and its clusters is that of its donors on the nearest ideal polyhedron, halved if it's chiral and its ligand isn't. A linear complex has the whole molecule's, if that is larger. Other forms, conformers and orbital degeneracy aren't counted. Solutes are at 1 mol/L, and water is the pure liquid.", "stand_ins": "So it searched again, with a closed-shell element standing in for the centre, for the outer waters of [WO₂(OH)₂(H₂O)₂], and for the outer waters of [WO(O₂)(OH)₂(H₂O)₂]. DFT relaxed both results with the real element, and the second was taken if it was clearly lower or a new form.", "energies": "Final energies are single points by PySCF, in the def2-TZVPD basis with density fitting, in SMD's continuum of water at 25 °C, with SMD18's radii for Br and I and at least 2 Å for each metal. Elements past Kr have def2's scalar-relativistic core potentials, and there is no other relativity, no spin–orbit coupling and no counterpoise correction. The second continuum is C-PCM, with 1.2 times the van der Waals radii (1.32 Å for H, and at least 2.4 Å for metals) and no surface tensions. The values in a vacuum are on the same structures. There most ions with two or more negative charges don't bind their last electrons, which only the basis holds in. CCSD(T) is a composite estimate of its basis limit in a vacuum, with ωB97M-V's solvation energy added: Hartree–Fock in quadruple zeta, MP2's correlation extrapolated from triple and quadruple zeta (both by PySCF), and Psi4's DLPNO-CCSD(T) less its local MP2 in triple zeta, with its normal cut-offs, but for a tight one on pairs and looser ones on triples. The bases are jun-cc-pV(n+d)Z for H, B to F and Al to Cl, cc-pwCVnZ for the d block, and aug-cc-pwCVnZ less its highest diffuse shell for the heavier p block, with core potentials from Cu on. The d block's outer cores and the heavier p block's d shells are correlated, and other cores are frozen. On 14 small reactions of ours, the local approximation was 0.014 eV (0.6% of their mean size) from canonical CCSD(T) on average, and at most 0.04 eV (3%), and bound every complex a little too weakly. ωB97M-V was repeated in def2-QZVPPD, as a check of the basis. Psi4 repeated ωB97M-V as a second code, with PCMSolver's IEF-PCM on the same spheres, in the median of five tilings. It began from PySCF's orbitals in a small basis, and took from PySCF SMD's surface tensions and any core potentials' integrals. The local approximation can err more for a metal's oxo ions than for other species. On seven such reactions it was within 0.04 eV of canonical CCSD(T) for four, and off by 1.0, 2.2 and 2.3 powers of ten for the rest, the last being for HMnO₄'s pKa with no outer waters, which it puts at −2.0 against the canonical −4.3 (about 50% off). ", "water": "With outer waters, a water molecule's chemical potential is the step from (H₂O)₁₂ to (H₂O)₁₃, by the means of about 16 searches of each. Without them, it's that of one molecule in the continuum, at 55.34 mol/L.", "properties": "Charges, spins and Wiberg's bond orders are of ωB97M-V's orbitals in SMD, in intrinsic atomic orbitals that are built on the free atoms' Hartree–Fock orbitals. The frontier levels are that calculation's too, where the lowest empty one is often a diffuse state, and the dipole is about the centre of mass.", "tests": "Of 464 species that were searched again with twice the starts, 13 came out over 14 kJ/mol lower with outer waters, which is 2.5 powers of ten in a constant, and 13 as much higher. The largest fall was 25 kJ/mol. Of 925 searches of outer waters on ions that had several, 1 ended over 25 kJ/mol above their middle one, or the lower of two. Such a stray is left out, but wouldn't be noticed in a complex with a ligand, which nearly always has only one. In 189 reactions with no outer waters, ωB97M-V/def2-QZVPPD was 2.9 kJ/mol from the main method on average (4.2% of their free energies' mean size). In 189 reactions with no outer waters, ωB97M-V by Psi4 was 0.9 kJ/mol from the main method on average (1.3% of their free energies' mean size).", "runs": "The runs below include those on rival forms, whose warnings needn't apply to the forms that are used."}, "results": [{"model": "with 12 outer waters", "equation": "[WO₂(OH)₂(H₂O)₂] + H₂O₂ ⇌ [WO(O₂)(OH)₂(H₂O)₂] + H₂O", "known_error": "We found too few measured constants of this sort to check it. As a rough guide, this is the check of our binding constants. Against 553 binding constants that were measured, or follow from measured constants, ωB97M-V's values with 12 outer waters were 2.5 powers of ten off on average (50% of their mean size), with a mean error of +1.8.", "scatter": "Independent searches of one solute's outer waters scatter by about 6 kJ/mol, which here is a standard deviation of about 1.3 in the value.", "log₁₀ K of exchange": {"ωB97M-V": 3.6, "PBE0-D3(BJ)": 2.8, "r²SCAN-D4": 4.3, "CCSD(T)": 3.7}, "agreement": "The 4 methods agree in sign, and span 1.5, or 42% of ωB97M-V's value. They share the structures and the model of the water, whose errors aren't in that spread."}, {"model": "with no outer waters", "equation": "[WO₂(OH)₂(H₂O)₂] + H₂O₂ ⇌ [WO(O₂)(OH)₂(H₂O)₂] + H₂O", "known_error": "We found too few measured constants of this sort to check it. As a rough guide, this is the check of our binding constants. Against 553 binding constants that were measured, or follow from measured constants, ωB97M-V's values with no outer waters were 9.3 powers of ten off on average (185% of their mean size), with a mean error of +9.3.", "log₁₀ K of exchange": {"ωB97M-V": 2.6, "PBE0-D3(BJ)": 2.0, "r²SCAN-D4": 4.2, "LC-ωPBE-D3(BJ)": 2.0, "CCSD(T)": 2.7}, "agreement": "The 5 methods agree in sign, and span 2.2, or 85% of ωB97M-V's value. They share the structures and the model of the water, whose errors aren't in that spread.", "in_another_continuum": {"ωB97M-V in C-PCM": 4.2}, "repeats": {"ωB97M-V": 2.63, "ωB97M-V/def2-QZVPPD": 2.85, "ωB97M-V by Psi4": 2.68}}], "free_energy's_parts_kJ_per_mol": {"ωB97M-V energy in a vacuum": -81.6, "ωB97M-V SMD solvation": 52.5, "B3LYP-D4 nuclear motion, with spin and symmetry": 14.1, "total with no outer waters": -15.0, "ωB97M-V change to the model with outer waters": -5.5, "total with 12 outer waters": -20.5}, "species": [{"species": "[WO₂(OH)₂(H₂O)₂]", "spin": "singlet", "coordination_number": 6, "shape": "distorted octahedral", "opposite_each_other": ["H₂O and O", "H₂O and O"], "bonds_to_the_centre": [{"donor": "O", "B3LYP-D4_lengths_Å": [1.736, 1.736], "ωB97M-V_bond_orders": [1.66, 1.66]}, {"donor": "OH", "B3LYP-D4_lengths_Å": [1.942, 1.942], "ωB97M-V_bond_orders": [0.75, 0.75]}, {"donor": "H₂O", "B3LYP-D4_lengths_Å": [2.368, 2.371], "ωB97M-V_bond_orders": [0.2, 0.2]}], "ωB97M-V_charges_e": {"W": 2.06, "O, on average": -0.73, "OH, on average": -0.44, "H₂O, on average": 0.14}, "most_positive_proton": {"on": "O", "ωB97M-V_charge_e": 0.435, "B3LYP-D4_bond_length_Å": 0.972}, "ωB97M-V_levels_eV": {"highest filled": -10.735, "lowest empty": 0.649}, "ωB97M-V_dipole_D": 15.81, "ωB97M-V_SMD_solvation_energy_kJ_per_mol": -199.1, "CCSD_T1_diagnostic": 0.0209, "B3LYP-D4_zero_point_energy_kJ_per_mol": 213.3, "symmetry_number": 2, "searched": {"relaxations by the learned potential": 264, "constitutions ranked by DFT": 16, "forms that DFT began to relax": 6}, "other_forms": [{"form": "[WO₂(OH)₂(H₂O)]", "spin": "singlet", "shape": "trigonal bipyramidal", "donors": {"O": 2, "OH": 2, "H₂O": 1}, "free_energy_above_it_with_no_outer_waters_kJ_per_mol": {"ωB97M-V": 1.0, "PBE0-D3(BJ)": -3.0, "r²SCAN-D4": 3.3, "LC-ωPBE-D3(BJ)": -0.4}}, {"form": "[WO₂(OH)₂]", "spin": "singlet", "shape": "tetrahedral", "donors": {"O": 2, "OH": 2}, "free_energy_above_it_with_no_outer_waters_kJ_per_mol": {"ωB97M-V": 2.8, "PBE0-D3(BJ)": -4.5, "r²SCAN-D4": 8.2, "LC-ωPBE-D3(BJ)": -1.0}}], "its_clusters_with_outer_waters": [{"hydrogen_bonds_given_to_the_outer_waters": 6, "hydrogen_bonds_taken_from_them": 5, "ωB97M-V_charge_on_them_e": 0.2, "B3LYP-D4_bonds_to_the_centre_Å": {"O": [1.749, 1.761], "OH": [1.928, 1.93], "H₂O": [2.247, 2.318]}, "ωB97M-V_chemical_potential_less_that_with_no_outer_waters_kJ_per_mol": -12.8}, {"hydrogen_bonds_given_to_the_outer_waters": 4, "hydrogen_bonds_taken_from_them": 5, "ωB97M-V_charge_on_them_e": 0.04, "B3LYP-D4_bonds_to_the_centre_Å": {"O": [1.741, 1.744], "OH": [1.932, 1.949], "H₂O": [2.291, 2.396]}, "ωB97M-V_chemical_potential_less_that_with_no_outer_waters_kJ_per_mol": 10.9}, {"hydrogen_bonds_given_to_the_outer_waters": 6, "hydrogen_bonds_taken_from_them": 6, "ωB97M-V_charge_on_them_e": 0.17, "B3LYP-D4_bonds_to_the_centre_Å": {"O": [1.741, 1.758], "OH": [1.93, 1.941], "H₂O": [2.297, 2.316]}, "ωB97M-V_chemical_potential_less_that_with_no_outer_waters_kJ_per_mol": -12.2}]}, {"species": "H₂O₂", "spin": "singlet", "the_ligands'_movable_protons_are_on": {"O": 2}, "most_positive_proton": {"on": "O", "ωB97M-V_charge_e": 0.427, "B3LYP-D4_bond_length_Å": 0.975}, "ωB97M-V_most_negative_donor's_charge_e": -0.43, "ωB97M-V_levels_eV": {"highest filled": -11.226, "lowest empty": 1.436}, "ωB97M-V_dipole_D": 2.77, "ωB97M-V_SMD_solvation_energy_kJ_per_mol": -37.8, "CCSD_T1_diagnostic": 0.012, "B3LYP-D4_zero_point_energy_kJ_per_mol": 68.7, "symmetry_number": 2, "searched": {"relaxations by the learned potential": 88, "constitutions ranked by DFT": 1, "forms that DFT began to relax": 1}, "its_clusters_with_outer_waters": [{"hydrogen_bonds_given_to_the_outer_waters": 2, "hydrogen_bonds_taken_from_them": 3, "ωB97M-V_charge_on_them_e": 0.06, "ωB97M-V_chemical_potential_less_that_with_no_outer_waters_kJ_per_mol": 17.4}, {"hydrogen_bonds_given_to_the_outer_waters": 2, "hydrogen_bonds_taken_from_them": 3, "ωB97M-V_charge_on_them_e": 0.05, "ωB97M-V_chemical_potential_less_that_with_no_outer_waters_kJ_per_mol": 14.0}, {"hydrogen_bonds_given_to_the_outer_waters": 2, "hydrogen_bonds_taken_from_them": 3, "ωB97M-V_charge_on_them_e": 0.04, "ωB97M-V_chemical_potential_less_that_with_no_outer_waters_kJ_per_mol": 11.1}]}, {"species": "[WO(O₂)(OH)₂(H₂O)₂]", "spin": "singlet", "coordination_number": 7, "shape": "distorted pentagonal bipyramidal", "opposite_each_other": ["H₂O and O", "H₂O and O of O₂", "H₂O and O of O₂"], "bonds_to_the_centre": [{"donor": "O of O₂", "B3LYP-D4_lengths_Å": [1.948, 1.948], "ωB97M-V_bond_orders": [0.74, 0.74]}, {"donor": "O", "B3LYP-D4_lengths_Å": [1.716], "ωB97M-V_bond_orders": [1.78]}, {"donor": "OH", "B3LYP-D4_lengths_Å": [1.969, 1.97], "ωB97M-V_bond_orders": [0.7, 0.7]}, {"donor": "H₂O", "B3LYP-D4_lengths_Å": [2.214, 2.359], "ωB97M-V_bond_orders": [0.33, 0.2]}], "ωB97M-V_charges_e": {"W": 2.09, "O₂": -0.89, "H₂O, on average": 0.17, "O": -0.64, "OH, on average": -0.46}, "most_positive_proton": {"on": "O", "ωB97M-V_charge_e": 0.445, "B3LYP-D4_bond_length_Å": 0.974}, "ωB97M-V_levels_eV": {"highest filled": -9.914, "lowest empty": 0.534}, "ωB97M-V_dipole_D": 12.68, "ωB97M-V_SMD_solvation_energy_kJ_per_mol": -153.6, "CCSD_T1_diagnostic": 0.0204, "B3LYP-D4_zero_point_energy_kJ_per_mol": 223.1, "symmetry_number": 1, "searched": {"relaxations by the learned potential": 396, "constitutions ranked by DFT": 58, "forms that DFT began to relax": 9}, "other_forms": [{"form": "[WO(O₂)(OH)₂(H₂O)]", "spin": "singlet", "shape": "octahedral", "donors": {"O of O₂": 2, "H₂O": 1, "O": 1, "OH": 2}, "free_energy_above_it_with_no_outer_waters_kJ_per_mol": {"ωB97M-V": 4.5, "PBE0-D3(BJ)": -1.8, "r²SCAN-D4": 4.8, "LC-ωPBE-D3(BJ)": 1.6}}, {"form": "[WO(O₂)(OH)₂]", "spin": "singlet", "shape": "square pyramidal", "donors": {"O of O₂": 2, "O": 1, "OH": 2}, "free_energy_above_it_with_no_outer_waters_kJ_per_mol": {"ωB97M-V": 11.0, "PBE0-D3(BJ)": -0.8, "r²SCAN-D4": 12.5, "LC-ωPBE-D3(BJ)": 4.9}}], "B3LYP-D4_harmonic_wavenumbers_cm⁻¹": "110 117 137 139 170 208 213 218 225 245 268 280 309 312 320 352 360 485 541 562 564 575 601 693 807 828 939 965 1532 1568 3709 3746 3788 3796 3798 3823", "B3LYP-D4_atoms_Å": "W 0.000 0.000 0.000; O -1.586 0.857 -0.737; O -0.916 1.700 0.250; O 1.219 -1.729 0.652; O 1.184 0.426 -1.167; O 0.935 0.542 1.646; O -0.763 -1.599 -0.859; O -1.493 -0.759 1.661; H 0.787 -2.591 0.516; H 1.506 -1.684 1.581; H 0.592 1.343 2.071; H -1.646 -1.484 -1.242; H -1.860 -1.647 1.517; H -1.147 -0.753 2.568", "its_clusters_with_outer_waters": [{"hydrogen_bonds_given_to_the_outer_waters": 5, "hydrogen_bonds_taken_from_them": 5, "ωB97M-V_charge_on_them_e": 0.19, "B3LYP-D4_bonds_to_the_centre_Å": {"O of O₂": [1.967, 1.971], "O": [1.739], "OH": [1.928, 2.0], "H₂O": [2.168, 2.217]}, "ωB97M-V_chemical_potential_less_that_with_no_outer_waters_kJ_per_mol": -5.1}], "the_first_cluster's_B3LYP-D4_atoms_Å": "W 0.000 0.000 0.000; O -1.298 1.235 -0.812; O -1.057 1.559 0.583; O 1.063 -1.884 0.136; O 1.479 0.813 -0.422; O 0.334 -0.193 1.889; O -0.367 -0.865 -1.766; O -1.710 -1.288 0.575; H 1.661 -2.127 -0.641; H 1.634 -1.979 0.952; H -0.349 0.097 2.545; H -0.027 -1.763 -1.888; H -2.511 -1.491 0.023; H -1.799 -1.710 1.470; O -1.770 -0.119 -3.966; H -1.225 -0.410 -3.190; H -1.947 -0.929 -4.467; O -3.989 -1.606 -0.771; H -4.210 -2.375 -1.317; H -3.975 -0.813 -1.376; O 3.534 0.473 1.542; H 2.878 0.658 0.837; H 4.395 0.526 1.100; O -1.812 -2.383 3.017; H -2.423 -3.109 3.215; H -0.908 -2.695 3.285; O -3.428 1.463 2.089; H -2.692 1.449 1.443; H -3.973 0.665 1.892; O 0.698 -3.034 3.813; H 0.895 -3.980 3.886; H 1.425 -2.663 3.264; O -4.983 -0.816 1.684; H -4.702 -1.177 0.812; H -4.660 -1.459 2.333; O -1.580 0.288 3.801; H -1.815 -0.659 3.707; H -2.290 0.759 3.306; O 2.663 -2.447 -1.860; H 2.808 -1.555 -2.269; H 2.248 -2.985 -2.551; O -3.710 0.669 -2.163; H -3.155 0.402 -2.934; H -3.036 1.000 -1.534; O 2.900 0.123 -2.718; H 3.793 0.499 -2.686; H 2.438 0.494 -1.934; O 2.755 -2.053 2.191; H 3.131 -1.145 2.043; H 3.478 -2.674 2.016"}], "run_times": ["a search by a learned potential (OrbMol-v2, with a cheap continuum), with single points by B3LYP-D4 in C-PCM water in PySCF, 4 runs (3 to 17 atoms): 18 to 139 s each on 8 vCPUs (AMD EPYC, Intel Xeon).", "relaxation of the likeliest forms by B3LYP-D4 in C-PCM water, in PySCF, 3 runs (13 to 14 atoms): 112 to 242 s each on 8 vCPUs (AMD EPYC, Intel Xeon).", "a search by a learned potential (OrbMol-v2, with a cheap continuum), with single points and forces by B3LYP-D4 in C-PCM water in PySCF, 3 runs (16 to 17 atoms): 152 to 455 s each on 8 vCPUs (AMD EPYC, Intel Xeon).", "relaxation of the likeliest forms by B3LYP-D4 in C-PCM water, in PySCF, 2 runs (3 to 4 atoms): 17 to 22 s each on 4 vCPUs (AMD EPYC).", "vibrations by B3LYP-D4 in C-PCM water, in PySCF, 6 runs (3 to 11 atoms): 5 to 351 s each on 4 vCPUs (AMD EPYC).", "def2-TZVPD single points in PySCF, in four functionals in SMD water, and in ωB97M-V also in C-PCM and a vacuum, 12 runs (3 to 14 atoms): 11 to 427 s each on 4 vCPUs (AMD EPYC).", "vibrations by B3LYP-D4 in C-PCM water, in PySCF, 2 runs (13 to 14 atoms): 175 to 216 s each on 16 vCPUs (AMD EPYC, Intel Xeon).", "a search for forms with more bound waters by a learned potential (OrbMol-v2, with a cheap continuum), with single points by B3LYP-D4 in C-PCM water in PySCF (16 atoms): 46 s on 8 vCPUs (AMD EPYC).", "a search of outer waters by a learned potential (OrbMol-v2, with a cheap continuum), 7 runs (40 to 50 atoms): 629 to 1,160 s each on 32 vCPUs (AMD EPYC).", "relaxation with outer waters by B3LYP-D4 in C-PCM water, in PySCF, 11 runs (40 to 50 atoms): 251 to 1,161 s each on 16 vCPUs (AMD EPYC).", "a search of outer waters by a learned potential (OrbMol-v2, with a cheap continuum), with a closed-shell stand-in for the centre, 4 runs (49 to 50 atoms): 1,190 to 1,576 s each on 32 vCPUs (AMD EPYC).", "vibrations with outer waters by B3LYP-D4 in C-PCM water, in PySCF, 11 runs (40 to 50 atoms): 796 to 1,751 s each on 32 vCPUs (AMD EPYC).", "def2-TZVPD single points in PySCF, in three functionals in SMD water, 4 runs (49 to 50 atoms): 853 to 1,332 s each on 16 vCPUs (AMD EPYC, Intel Xeon).", "def2-TZVPD single points in PySCF, in three functionals in SMD water, 3 runs (40 atoms): 822 to 1,223 s each on 8 vCPUs (AMD EPYC).", "ωB97M-V/def2-QZVPPD single point in SMD water, in PySCF, 4 runs (3 to 14 atoms): 8 to 234 s each on 4 vCPUs (AMD EPYC)."]}